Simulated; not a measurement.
{"formula": "Na3ReBr2Cl6", "space_group": "C2/m", "property": "magnetic ground state among collinear orders", "method": {"name": "r²SCAN+rVV10", "program": "dft", "known_error": "On oxides and halides that come out as metals without a U in our tests, it told rightly whether a magnet has a net moment or is an antiferromagnet in 25 of 44, and gave moments to 32 of 38 that have no magnetic order. Its competing phases and elements may have used any of our builds. Put on one zero, their energies agreed within 0.13 meV per atom in nine of ten, but about one magnetic run in fifty ended in another state."}, "notes": ["The moments are spins alone, and a site's is that within a sphere whose radius is about 0.4 of its atom's shortest bond. That holds only a third to three quarters of a 4d or 5d ion's spin.", "A label such as Cl1 counts that element's sites, in the structure's order.", "The values with spin–orbit coupling rest on a further run, with no atom moved and the spins started along c. All the others leave it out.", "The polarisation is averaged over about 0.1 eV.", "Without a U, r²SCAN+rVV10 can turn an insulating oxide or halide with moments into a metal.", "The magnetic orders were compared without spin–orbit coupling, which is strong on Re, and can change which is lowest.", "r²SCAN+rVV10 can give a metal moments that are too large, or that the real one lacks, and can choose the wrong order."], "caution": "Some of these results are doubtful; see the notes after them.", "structure": {"cell": {"a": 14.076, "b": 7.853, "c": 5.636, "beta": 90.36}, "sites": [["Na", "2a", 0, 0, 0], ["Na", "4f", 0.25, 0.25, 0.5], ["Re", "2d", 0, 0.5, 0.5], ["Br", "4i", 0.1776, 0, 0.2009], ["Cl", "4i", 0.3659, 0, 0.7441], ["Cl", "8j", 0.0703, 0.2914, 0.7327]], "relaxed_in": "r²SCAN+rVV10", "starting_structure": "a calculated one from the Alexandria database"}, "values": {"magnetic_order": "ferromagnetic", "kind_of_order_is_decided_in_this_method": false, "net_moment_μB_per_formula_unit": 2.0, "magnetisation_T": 0.075, "site_moments_μB": {"Re": 1.28, "Br": -0.03, "Cl1": 0.06}, "spin_polarisation_at_fermi_level_percent": 100, "whole_band_gap_of_the_insulating_spin_eV": 1.27, "with_spin_orbit": {"sizes_of_spin_moments_μB": {"Re": 1.24}, "net_spin_moment_μB_per_formula_unit": 1.95}, "without_it_on_the_same_k_points": {"sizes_of_spin_moments_μB": {"Re": 1.28}, "net_spin_moment_μB_per_formula_unit": 2.0}, "list_of_orders": [{"order": "parallel spins", "energy_meV_per_magnetic_atom": 0}, {"order": "spins opposed in none of the Re–Re pairs at 5.64 Å, all at 7.85 Å and half at 8.06 Å", "energy_meV_per_magnetic_atom": 2.4}, {"order": "spins opposed in none of the Re–Re pairs at 5.64 Å, none at 7.85 Å and all at 8.06 Å", "energy_meV_per_magnetic_atom": 2.6}, {"order": "spins opposed in half of the Re–Re pairs at 5.64 Å, none at 7.85 Å and none at 8.06 Å", "energy_meV_per_magnetic_atom": 11.2}, {"order": "spins opposed in all of the Re–Re pairs at 5.64 Å, none at 7.85 Å and none at 8.06 Å", "energy_meV_per_magnetic_atom": 24}]}, "ground_state": {"method": "r²SCAN+rVV10", "program": "dft", "energy_above_hull_meV_per_atom": 88}, "notes_on_the_results": {"notes": ["By their coarse meshes of k-points, the list's energies can be several meV off.", "The magnetic order is undecided, since the lowest states are too close to rank with confidence. One of them has opposed spins and no net moment, and the values are for another.", "This is the lowest state found from eight collinear starts. The list's distances and energies, per Re, are from rougher runs with fewer k-points, on the structure relaxed from parallel spins. With the full k-points, and relaxed only where that promised a gain, the best other state lies 2.3 meV per Re higher. The list leaves out further states, from +24 up.", "The ground state's Fermi level lies about 0.3 eV below a gap of about 0.7 eV, with 1 hole between them for every 12 atoms. It is a half-metal, with its gap in the minority spin."]}}